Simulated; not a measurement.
{"formula": "Sr(SCN)2", "space_group": "C2/c", "property": "point defect", "of": {"defect": "Si on N's site"}, "method": {"name": "HSE06 supercell at one k-point, with the atoms held where r²SCAN left them after a search in PBEsol, and corrected for its size", "program": "VASP 6.6.1, with our DFT code for the band gap and the permittivities, and pydefect 0.10.1 for the correction", "known_error": "Only two deep acceptors' levels were checked, which were 0.06 and 0.13 eV deeper than measured; it binds localised holes less deeply than our study in r²SCAN, by up to 2 eV in the widest gaps."}, "notes": ["Charges from +3 to −1 were calculated, in a supercell of 56 atoms whose images lie 10.5 Å apart. There, at one mean-value k-point, away from Γ, VASP relaxed 16 defect structures with PBEsol, and then, with r²SCAN, the best at each charge that the defect held. A relaxation stops, often at its first step in the second functional, once it is predicted to gain under 4 meV more in the first or 8 meV in the second, and that gain is counted. One that runs out of steps may have up to 50 meV left. The size correction (after Kumagai and Oba) uses a static permittivity of 5.4 to 6.9 by axis.", "VASP then ran HSE06 on six of the defect's structures and on the perfect cell, with the atoms held. Those are the states that were stable in r²SCAN or might become so, and the hybrid hasn't tested any other charge. The valence-band top is the perfect cell's highest level, moved by r²SCAN's step from its k-point to the true top, and the gap of 5.0 eV is HSE06's by our DFT code.", "The remaining notes are on the crystal's structure and ground state.", "The gap in r²SCAN is typically 20 to 30% too narrow, by our tests."], "caution": "Some of these results are doubtful; see the notes after them.", "structure": {"cell": {"a": 10.012, "b": 6.613, "c": 8.127, "beta": 90.42}, "sites": [["Sr", "4e", 0, 0.095, 0.25], ["C", "8f", 0.1182, 0.3594, 0.8957], ["N", "8f", 0.0592, 0.2187, 0.9467], ["S", "8f", 0.2012, 0.4502, 0.3228]], "relaxed_in": "r²SCAN", "starting_structure": "a measured one from the Crystallography Open Database"}, "values": {"host_band_gap_eV": 5.01, "stable_charges": null, "transition_levels": [{"charges": "+3/+2", "above_valence_band_eV": 0.72, "below_conduction_band_eV": 4.29}, {"charges": "+2/+1", "above_valence_band_eV": null, "below_conduction_band_eV": null}, {"charges": "+1/0", "above_valence_band_eV": null, "below_conduction_band_eV": null}, {"charges": "0/-1", "above_valence_band_eV": 2.68, "below_conduction_band_eV": 2.33}]}, "ground_state": {"method": "r²SCAN", "program": "our DFT code", "energy_above_hull_meV_per_atom": 144, "magnetic_order": "none"}, "notes_on_the_results": {"notes": ["The study in r²SCAN has these doubts. The closed shell at a charge of +1 came out unstable beside a stable open one, from whose structure it wasn't started. So a lower form or spin of it may have been missed, and its energy and levels aren't settled. By this method a hole also traps itself in the perfect crystal, by 0.36 eV, so no more than the rest of its depth binds it to the defect. The hybrid ran only on its structures, so a level beside a charge of +1 isn't settled here either.", "As the Fermi level rises through the gap, the defect's charge seems to go from +3 to +2, then +1, then 0, then −1. (+3/+2) lies 0.72 eV above the valence-band top and 4.29 eV below the conduction-band bottom. (+2/+1) isn't settled, and came out 1.58 eV above the valence-band top and 3.43 eV below the conduction-band bottom. (+1/0) isn't settled, and came out 1.77 eV above the valence-band top and 3.24 eV below the conduction-band bottom. (0/−1) lies 2.68 eV above the valence-band top and 2.33 eV below the conduction-band bottom.", "Counting from the valence-band top, the study from r²SCAN's energies, in the same gap, has (+3/+2) at 0.57 eV; (+2/0) unsettled at 1.38 eV; (0/−1) at 3.04 eV. That study's energy at a charge of 0 isn't plain r²SCAN's, whose self-interaction tends to spread a carrier. The trapped hole's energy is taken from its orbital, as calculated in the same structure without that carrier. Not all of that study's levels are settled.", "At a charge of −1, it has 1 C at 1.66 Å, where N had 1 C at 1.18 Å, and lies 0.7 Å off the site, and one S atom has moved 1.5 Å away from the defect's site. At a charge of 0, with one unpaired electron and 86% of the atoms' spin on one S, one Si and one C, it has 1 C at 1.68 Å, where N had 1 C at 1.18 Å, and lies 0.7 Å off the site, and one S atom has moved 1.2 Å away from the defect's site. At a charge of +1, it has 1 C at 1.75 Å and 1 N at 1.80 Å, where N had 1 C at 1.18 Å, and lies 2.5 Å off the site, and one S atom has moved 2.0 Å towards the defect's site. At a charge of +2, with one unpaired electron and 76% of the atoms' spin on one S and one C, it has 1 C at 1.77 Å and 1 N at 1.77 Å, where N had 1 C at 1.18 Å, and lies 2.5 Å off the site, and one S atom has moved 2.1 Å towards the defect's site. At a charge of +3, it has 1 N at 1.75 Å, 1 C at 1.88 Å and 2 S at 2.29 to 2.39 Å, where N had 1 C at 1.18 Å, and lies 2.4 Å off the site, and one S atom has moved 1.8 Å towards the defect's site.", "At a charge of +1, HSE06 leaves a force of 1.0 eV/Å, net of any in the perfect cell, on an atom, so that state might gain up to some tenths of an eV by relaxing. With self-interaction taken out, the study in r²SCAN traps a hole 3.04 eV from the valence-band top, at a charge of 0. Methods can differ by half an eV or more on such a carrier, even on one structure.", "At a charge of +1, +2 and +3 it has moved so far that it is really an interstitial beside a vacancy. Only the nearest neighbours are listed, so longer bonds may be left out.", "HSE06 often makes so wide a gap too narrow, by a few tenths of an eV or, in the widest, by over 2 eV, so levels may lie further from one edge or both than is given, and one just inside the true gap may be missed."]}, "run_times": {"this_property": ["Our DFT code, r²SCAN single point (14 atoms, 45 k-points): 9 s on 4 vCPUs (AMD EPYC).", "Our DFT code, HSE06 single point with band energies (14 atoms, 24 k-points, bands at 8 k-points): 95 s on 16 vCPUs (AMD EPYC).", "Our DFT code, r²SCAN single point with band energies (14 atoms, 75 k-points, bands at 4 k-points): 10 s on 4 vCPUs (AMD EPYC).", "Our DFT code, r²SCAN DFPT Γ-point phonons, permittivity and Born charges with their ground state (14 atoms, 45 k-points, further k-points of its own for the field's response): 19 s on 16 vCPUs (AMD EPYC).", "pydefect, finite-size charge corrections, 27 runs: 1 to 4 s each on 4 vCPUs, summing to 63 s.", "Its runs, timed or not, include those on the perfect crystal, and the semilocal search for the defect's structures."]}}